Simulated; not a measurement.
{"film": "amorphous In–Zn oxide (In:Zn = 2:1)", "defect": "one added H", "method": "Plane-wave PAW DFT in VASP 6.6.1, with the potentials In_d, Ga_d_GW, Zn, O and H, at 450 eV, in a periodic amorphous cell of about 72 metal atoms, made self-consistent at the one k-point (¼, ¼, ¼). Each run begins with a rough one in PBEsol, which in a charged cell gives a BRMIX warning, as it starts from neutral atoms. Every run is a single point at a structure that r²SCAN relaxed in our DFT code, in a cell that a learned potential had quenched. A defect's structure is a minimum from a search about one site. It needn't be the lowest there, nor its charge the stable one. The cell has one defect for about 100 O, and a uniform background cancels any charge. Its O are matched to the perfect film's by the least movement, which also names any vacant site, and a distance from the defect is from the nearest of that site and its H. r²SCAN and LAK are meta-GGAs, and HSE06 is a screened hybrid. A quadrupole coupling, as NMR sees it, is C_Q = eQV_zz/h, where V_zz is the largest principal value in size of the electric field gradient at the nucleus, with the atoms at rest and no spin. η is that tensor's asymmetry, from 0 to 1, and near 1 the sign of C_Q means little. Q is 2.85783 for ²H, −25.58 for ¹⁷O, 772 for ¹¹⁵In, 107 for ⁷¹Ga and 122 for ⁶⁷Zn, in mb (Pyykkö, Mol. Phys. 116, 1328, 2018), the last good to 8%. The cores are frozen, so their polarisation is left out. The atoms described are any H, any hydroxyl's O, the nearest metal to any H on metal and, where electrons are trapped, the nearby metal or pair of metals whose spheres gain most s electrons in r²SCAN. Beside an H, those must also match the metals that hold the electrons in our DFT code. If that leaves no O or no metal, the most changed one is added, which is that within 4 Å whose 1s level the defect moves most, up or down. In, Ga and Zn count as bonded to O within 2.65, 2.35 and 2.5 Å, and to H within 2.45, 2.2 and 2.25, and H to O within 1.3.", "film's_making": "The film is modelled by 8 cubic, periodic and stoichiometric cells of 168 atoms, with no surface and no hydrogen of their own. A learned potential cooled each from a melt, at 30 K/ps from 1,900 to 700 K, at no pressure. Most compositions were cooled more slowly, but those like this one then tend to crystallise. r²SCAN relaxed the cells to zero pressure, though a cube keeps a shear stress of about 1 GPa, and aged them: it put a vacancy (neutral, and +2) or a proton at each O, or a hydride beside each metal atom, relaxed, undid that and relaxed again, and kept any form that was over 0.04 eV lower with no O–O or metal–metal bond. A wider search can still find lower ones. A sputtered or ALD film isn't made so, and its structure may differ.", "known_errors": "Against PySCF's r²SCAN with all electrons in 11 small molecules, the gradients at In, Ga and Zn were on average 10 to 12% too small with the usual potentials, and 2 to 4% with semicore ones, which free the next s and p shells. With either they were about 4% too small at O, and 3% too large at H. In four cells of amorphous InGaZnO₄, semicore potentials raised In's by 10%, Ga's by 9% and Zn's by 4%. No value here is corrected for that. In five defects' cells with the usual potentials, a cutoff of 600 eV or four k-points moved an element's in r²SCAN by under 1% on average. No larger cell was tried, and no second code has repeated a film.", "lab_check": "Against seven measured couplings of Zn, Ga and O in crystalline oxides and hydroxides, r²SCAN's median miss was 20%, which misses our bar of 15%, LAK's 20% and HSE06's 18%. r²SCAN's were 20 to 26% too small at three Ga, 43% at the one Zn, and up to 17% too large at three O. With semicore potentials, which we tried afterwards, its median miss was 18%. We found none at In or H, or in a film.", "series": "Quadrupole couplings: added H atoms in amorphous In–Zn oxide (In:Zn = 2:1)", "cell": {"name": "cell 5, site 156", "atoms_with_no_defect": "In48 Zn24 O96", "side_Å": 12.98, "film's_density_g/cm³": 6.48}, "charge": "+1", "hydrogen_is": "a hydroxyl", "atoms_within_4_Å_of_the_defect_or_described_below,_by_their_numbers_in_this_cell,_xyz_in_Å": "H 168: 0.00 0.00 0.00; O 85: 0.55 0.65 -0.48; O 103: -0.82 -1.56 0.39; Zn 50: -0.06 2.43 -0.14; In 30: 0.67 -2.28 -0.98; In 41: 0.09 -1.67 2.29; In 42: 2.75 0.05 -0.78; In 4: -2.87 -0.72 0.11; O 136: 2.37 -1.89 0.33; Zn 66: -1.39 -0.39 -2.91; O 107: -2.73 0.38 -1.78; O 156: -0.64 0.11 3.26; O 117: -2.96 1.28 0.84; O 145: 2.06 -1.36 -2.26; O 159: -0.67 -2.21 -2.72; O 147: 1.95 -0.84 2.93; O 110: -0.88 3.17 1.53; O 91: 3.31 1.31 0.77; In 31: -1.94 1.62 2.66; O 72: 2.54 1.38 -2.48; O 75: -1.40 3.39 -1.21; O 76: 1.49 3.54 -0.73", "about_this_form": ["This form is a minimum in r²SCAN, but not in HSE06. Relaxing it in HSE06 in our DFT code led to another structure, with a move of 0.6 Å and a formation energy about 0.1 eV lower. All values here, HSE06's included, are at r²SCAN's structure."], "nuclei": [{"nucleus": "²H of atom 168", "is": "a hydroxyl's H", "neighbours_(and_how_many_O_each_metal_has)": "nearest O at 0.976 and 1.81 Å; its O has Zn at 1.91 Å (4 O), In at 2.30 Å (6 O)", "C_Q_MHz": {"r²SCAN": 0.254, "LAK": 0.254, "HSE06": 0.256}, "η": {"r²SCAN": 0.09, "LAK": 0.09, "HSE06": 0.09}}, {"nucleus": "¹⁷O of atom 85", "is": "a hydroxyl's O", "neighbours_(and_how_many_O_each_metal_has)": "Zn at 1.91 Å (4 O), In at 2.30 Å (6 O); H at 0.976 Å", "from_the_defect_Å": 0.98, "in_the_perfect_film": "Zn at 1.91 Å (4 O), Zn at 2.01 Å (4 O), In at 2.30 Å (6 O)", "moved_from_there_Å": 0.56, "in_the_perfect_film_in_r²SCAN": {"C_Q_MHz": 4.5, "η": 0.33}, "C_Q_MHz": {"r²SCAN": 5.94, "LAK": 5.74, "HSE06": 6.14}, "η": {"r²SCAN": 0.8, "LAK": 0.92, "HSE06": 0.78}}, {"nucleus": "⁶⁷Zn of atom 66", "is": "the most changed metal within 4 Å", "neighbours": "O at 1.91, 1.97, 2.04 and 2.06 Å; nearest metal Zn at 2.89 Å", "from_the_defect_Å": 3.25, "in_the_perfect_film": "O at 2.01, 2.01, 2.06 and 2.08 Å; nearest metal In at 3.00 Å", "moved_from_there_Å": 0.75, "in_the_perfect_film_in_r²SCAN": {"C_Q_MHz": 19.4, "η": 0.4}, "C_Q_MHz": {"r²SCAN": 28.2, "LAK": 28.8, "HSE06": 29.1}, "η": {"r²SCAN": 0.78, "LAK": 0.77, "HSE06": 0.82}}], "other_atoms_within_4_Å": {"columns": "the atom (and its neighbours), its distance from the defect in Å, C_Q in MHz in the perfect film in r²SCAN, the same here in r²SCAN, LAK and HSE06, and η here in r²SCAN", "rows": ["O 103 (In3) 1.81 4.51 4.87 4.52 5.19 0.31", "Zn 50 (4 O) 2.43 -22.3 -18.2 -18.2 -19.0 0.25", "In 30 (5 O) 2.57 143 -46 -47 -48 0.80", "In 41 (5 O, was 6 O) 2.83 123 -62 -61 -68 0.59", "In 42 (6 O) 2.86 -200 -182 -181 -190 0.53", "In 4 (6 O) 2.96 -225 -216 -215 -227 0.08", "O 136 (In4) 3.05 2.57 3.33 3.14 3.53 0.50", "O 107 (In3Zn) 3.28 2.52 3.31 3.06 3.49 0.79", "O 156 (In4) 3.32 -3.60 -3.67 -3.45 -3.89 0.66", "O 117 (In4) 3.33 2.92 2.82 2.66 2.94 0.50", "O 145 (In3Zn) 3.35 3.51 3.42 3.23 3.59 0.51", "O 159 (In2Zn2) 3.57 -1.99 1.79 1.74 1.89 0.10", "O 147 (In4) 3.62 4.25 4.41 4.00 4.74 0.08", "O 110 (In2Zn2) 3.63 -2.02 1.83 1.83 1.87 0.66", "O 91 (In3) 3.64 5.27 5.67 5.13 6.00 0.38", "In 31 (5 O) 3.67 106 -96 -95 -100 0.73", "O 72 (In3Zn) 3.81 1.60 -1.92 -1.87 2.00 1.00", "O 75 (In2Zn2) 3.86 -2.48 2.39 -2.22 2.49 0.98", "O 76 (In2Zn2) 3.91 2.62 2.25 2.09 2.41 0.30"]}, "run_times": ["r²SCAN ground state, with core levels and field gradients, in VASP, 2 runs (168 to 169 atoms): 758 to 785 s each on 16 vCPUs (AMD EPYC, Intel Xeon).", "LAK ground state, with core levels and field gradients, in VASP (169 atoms): 895 s on 16 vCPUs (AMD EPYC).", "HSE06 ground state, with core levels and field gradients, in VASP (169 atoms): 2,663 s on 16 vCPUs (AMD EPYC)."]}